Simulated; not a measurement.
{"formula": "Ca3ZnAl3Si2", "space_group": "P-62m", "property": "plasma frequency and Fermi velocity", "method": {"name": "r²SCAN", "program": "The DFT code and BoltzTraP2 26.3.1", "known_error": "In our tests on 28 metals, its plasma frequencies missed the measured ones by 13% in the median and were mostly too high, most of all in the magnets Fe and FeSn, at 1.7 and 2.6 times the measured."}, "notes": ["BoltzTraP2 interpolated the bands from 112 irreducible k-points. The sums over the Fermi surface are at 300 K, without spin–orbit coupling. The plasma frequency is Drude's, unscreened. All electrons are taken to have one mean free path λ, which isn't calculated. Correlations that make electrons heavier are left out."], "values": {"plasma_frequency_eV": 3.21, "rms_fermi_velocity_1e5_m_per_s": 4.92, "resistivity_times_mean_free_path_1e-16_ohm_m2": 25.0, "lowest_plasma_frequency_eV": 2.99, "highest_plasma_frequency_eV": 3.32, "resistivity_times_mean_free_path_along_best_axis_1e-16_ohm_m2": 24.3, "resistivity_times_mean_free_path_along_worst_axis_1e-16_ohm_m2": 26.6}, "structure": {"cell": {"a": 6.954, "c": 4.38}, "sites": [["Ca", "3f", 0.4193, 0, 0], ["Zn", "1a", 0, 0, 0], ["Al", "3g", 0.7565, 0, 0.5], ["Si", "2d", "1/3", "2/3", 0.5]], "relaxed_in": "r²SCAN", "starting_structure": "a calculated one from the Alexandria database"}, "ground_state": {"method": "r²SCAN", "program": "dft", "energy_above_hull_meV_per_atom": 16, "magnetic_order": "none"}, "notes_on_the_results": {"notes": ["The plasma frequency is 3.32 eV in the ab plane and 2.99 along c, with a root mean square of 3.21. On their own k-mesh, these sums have 0.33 states per eV and atom at the Fermi level.", "The resistivity times λ is 24.3 × 10⁻¹⁶ Ω m² in the ab plane and 26.6 along c, with a harmonic mean of 25.0."]}, "run_times": {"this_property": ["r²SCAN single point with band energies, 2 runs (9 atoms, 324 k-points): 16 s (bands at 112 k-points) and 17 s (bands at 48 k-points) on 4 vCPUs (AMD EPYC).", "r²SCAN single point with band energies (9 atoms, 324 k-points, bands at 320 k-points): 15 s on 16 vCPUs (AMD EPYC).", "BoltzTraP2, band interpolation and Boltzmann transport, 2 runs (9 atoms, 6 bands): 6 s (48 irreducible k-points) and 6 s (112 irreducible k-points) on 4 vCPUs (Intel Xeon).", "Together these used 7.0 vCPU-minutes."]}}